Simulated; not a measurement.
{"formula": "TiRh3", "space_group": "Pm-3m", "property": "lattice thermal conductivity", "of": {"temperature_K": 600}, "method": {"name": "the phonons' Boltzmann equation with three-phonon, four-phonon and isotope scattering but none by electrons, and wave-like tunnelling between branches, on forces from r²SCAN", "program": "The DFT code, phono3py 4.13 and FourPhonon 1.3, with our own scripts for the force constants", "known_error": "In our test on six metals, against the lattice's part in published calculations that have the electrons' scattering, three came within 15% and three were about 2 to 4 times too high, and four carbides and nitrides that we checked for their high values were 4 to 9 times too high."}, "notes": ["The conductivity is a mean over directions, for the perfect lattice as it is at 0 K, whether or not that survives to this temperature.", "The force constants were fitted to the forces in 72 randomly displaced supercells, without the long-range forces of Born charges, which need a gap.", "In r²SCAN the crystal has no gap, or one of under 0.1 eV. Heat that electrons carry, which is most of a good metal's, is left out, and so is their scattering of phonons. In our test, InAs, InSb and black phosphorus, whose calculated gaps are under 0.1 eV, came within 13% of their measured conductivities. Cu, TiC and θ-TaN came within 15% of the lattice's part in published calculations that have that scattering, but W was 4 times as high. Al was about 2 to 3.5 times as high as published even without it.", "The strongest bonds set the cubic forces' share, which says little of a loosely held atom.", "The carriers' medians are weighted by the heat that each mode carries, and that of the free path needn't be the product of the other two. These medians follow whichever modes still carry the heat, so more scattering can raise them.", "Branches are counted from the lowest at each wavevector.", "The phonons' mesh has 3,375 wavevectors, and a listed mode's share of the heat is that of all its equivalent wavevectors together. The modes nearest Γ also stand for the longer waves that the mesh misses, so their shares, and those of the lowest frequencies, depend on the mesh. The four-phonon rates are sampled at random, so the lifetime and share of a mode that is scattered mostly that way can be far off.", "Tunnelling between branches is in the conductivity, and is left out of the shares of the heat and of the medians. Tunnelling isn't calculated again for any figure in grains, with one isotope or without four-phonon scattering.", "The grains' walls are taken to scatter every phonon.", "The heat capacity and the diffusivity too are the vibrations' alone.", "The supercells' electrons are smeared by 0.2 eV, which weakens any anomaly that comes from the Fermi surface.", "Wavevectors q are in the reciprocal axes of the conventional cell."], "caution": "The crystal's structure or ground state is in some doubt; see the notes after the results.", "values": {"conductivity_W_per_m_K": 8.1, "isotopically_pure_conductivity_W_per_m_K": 8.1, "conductivity_in_100_nm_grains_W_per_m_K": 6.7, "lattice_thermal_diffusivity_mm2_per_s": 2.8, "isochoric_heat_capacity_MJ_per_m3_K": 2.93, "heat_carriers": {"median_free_path_nm": 9.9, "median_speed_km_per_s": 2.3, "median_lifetime_ps": 5.0, "percent_of_heat_capacity_that_carries_half_the_heat": 6.5}, "frequency_below_which_heat_is_carried_cm-1": {"50%": 128, "90%": 182}, "percent_of_heat_by_frequency_cm-1": {"0 to 40": 10, "40 to 60": 5, "60 to 80": 8, "80 to 100": 9, "100 to 120": 12, "120 to 140": 14, "140 to 160": 17, "160 to 180": 14, "180 to 200": 9, "over 200": 2}, "percent_of_heat_by_branch": {"1": 16, "2": 17, "3": 30, "4": 5, "5": 4, "6": 8, "7 to 12": 20}, "modes_that_carry_the_most_heat": [{"branch": 3, "at": "q = (1/15, 0, 0)", "equivalent_wavevectors": 6, "frequency_cm-1": 34, "speed_km_per_s": 5.8, "lifetime_ps": 54, "percent_of_heat": 5.5}, {"branch": 3, "at": "q = (1/5, 2/15, 1/15)", "equivalent_wavevectors": 48, "frequency_cm-1": 128, "speed_km_per_s": 4.4, "lifetime_ps": 7.6, "percent_of_heat": 2.2}, {"branch": 1, "at": "q = (1/15, 1/15, 0)", "equivalent_wavevectors": 12, "frequency_cm-1": 23, "speed_km_per_s": 2.8, "lifetime_ps": 43, "percent_of_heat": 1.8}, {"branch": 3, "at": "q = (1/15, 1/15, 0)", "equivalent_wavevectors": 12, "frequency_cm-1": 53, "speed_km_per_s": 6.2, "lifetime_ps": 7.9, "percent_of_heat": 1.6}, {"branch": 3, "at": "q = (2/15, 1/15, 0)", "equivalent_wavevectors": 24, "frequency_cm-1": 80, "speed_km_per_s": 5.7, "lifetime_ps": 5.4, "percent_of_heat": 1.5}, {"branch": 3, "at": "q = (2/15, 1/15, 1/15)", "equivalent_wavevectors": 24, "frequency_cm-1": 90, "speed_km_per_s": 5.8, "lifetime_ps": 5.3, "percent_of_heat": 1.5}, {"branch": 3, "at": "q = (2/15, 2/15, 1/15)", "equivalent_wavevectors": 24, "frequency_cm-1": 109, "speed_km_per_s": 5.3, "lifetime_ps": 5.5, "percent_of_heat": 1.2}, {"branch": 3, "at": "q = (1/5, 2/15, 2/15)", "equivalent_wavevectors": 24, "frequency_cm-1": 141, "speed_km_per_s": 4.1, "lifetime_ps": 8.9, "percent_of_heat": 1.1}], "heat_capacity_weighted_anharmonic_linewidth_percent_of_frequency": 1.3, "cubic_forces_at_classical_thermal_displacements_percent_of_harmonic": 21, "four_phonon_percent_of_heat_carrying_phonons_scattering": 25, "tunnelling_percent_of_conductivity": 2}, "structure": {"cell": {"a": 3.821}, "sites": [["Ti", "1a", 0, 0, 0], ["Rh", "3c", 0, 0.5, 0.5]], "relaxed_in": "r²SCAN", "starting_structure": "a measured one from the Crystallography Open Database"}, "ground_state": {"method": "r²SCAN", "program": "dft", "energy_above_hull_meV_per_atom": 0, "magnetic_order": "none"}, "notes_on_the_results": {"notes": ["The conductivity would be 54% higher without four-phonon scattering, and 3% lower in the relaxation-time approximation. The rise without four-phonon scattering is more than those collisions' share suggests, partly since it rests on modes with little other scattering, which are sampled coarsely.", "Our own correction for the longest sound waves, which phono3py's mesh samples poorly, gives 5% of the conductivity.", "A separate calculation of its harmonic spectrum, by frozen waves, found no imaginary mode at its own wavevectors.", "The remaining notes are on the crystal's structure and ground state.", "Learned potentials relaxed some other structures of this formula and put them higher, and DFT didn't calculate them, so one may still be lower."]}, "run_times": {"this_property": ["Drawing of randomly displaced supercells: 1 s on 4 vCPUs (AMD EPYC).", "r²SCAN single point, 68 runs: from 11 s (20 atoms, 60 k-points) to 64 s (32 atoms, 96 k-points) on 16 vCPUs, summing to 29 min.", "r²SCAN single point, 8 runs (16 atoms): from 26 s (4×4×4 k-mesh) to 31 s (84 k-points) on 4 vCPUs (AMD EPYC), summing to 3.7 min.", "phono3py and FourPhonon, phonon Boltzmann transport with three-phonon scattering and randomly sampled four-phonon processes, after a fit of force constants to given forces (4 atoms, 3,375 three-phonon q-points): 97 s on 16 vCPUs (AMD EPYC).", "Together these used 8.3 vCPU-hours."]}}